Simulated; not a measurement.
{"formula": "RuRhAl2", "space_group": "P4/mmm", "property": "Mössbauer parameters", "of": {"nucleus": "99Ru"}, "method": {"name": "r²SCAN", "program": "dft", "known_error": "In our tests its isomer shifts missed 11 measured ones by 0.06 mm/s on average, of a range of 1.9."}, "notes": ["The parameters are for atoms at rest. Velocities are for the γ ray of 89.4 keV. The coupling is eQVzz, for the excited level's tabulated quadrupole moment Q of +231 mb (Stone, IAEA, INDC(NDS)-0833, 2021).", "The isomer shift is against Ru metal, from the density at the nucleus by a straight line that is fitted to the measured shifts of 11 sites. Four of those are complex ions, which we calculated in salts of our own choice. We haven't compared this nucleus's calculated couplings with measured ones."], "values": {"sites": {"Ru": {"isomer_shift_mm_per_s": -0.41, "quadrupole_coupling_mm_per_s": 0.19, "Vzz_1e21_V_per_m2": 2.4, "asymmetry": 0, "Vzz_axis": "along c"}}}, "structure": {"cell": {"a": 2.977, "c": 5.961}, "sites": [["Ru", "1a", 0, 0, 0], ["Rh", "1b", 0, 0, 0.5], ["Al", "2h", 0.5, 0.5, 0.2438]], "relaxed_in": "r²SCAN", "starting_structure": "a calculated one from the Open Quantum Materials Database"}, "ground_state": {"method": "r²SCAN", "program": "dft", "energy_above_hull_meV_per_atom": 17, "magnetic_order": "none"}, "notes_on_the_results": {"notes": ["By Löwdin's projections, Ru's d orbitals hold 7.67 electrons, and dxy + dx²−y² − (dxz + dyz)/2 − dz² is −0.03, with z along the axis of Vzz. These counts move charge from anions to cations, so they compare only between sites with like neighbours, and to about 0.03 electron. A positive imbalance makes Vzz more positive, but uneven p orbitals, which aren't counted, often outweigh it.", "The remaining notes are on the crystal's structure and ground state.", "The crystal lies 17 meV per atom above another structure of this formula, one from the Materials Project in space group Fm-3m."]}, "run_times": {"this_property": ["r²SCAN single point with electric field gradients (4 atoms, 18,772 k-points): 14 s on 16 vCPUs (Intel Xeon).", "r²SCAN single point with electric field gradients (4 atoms, 7,200 k-points): 24 s on 4 vCPUs (Intel Xeon).", "r²SCAN single point (4 atoms, 3,872 k-points): 23 s on 4 vCPUs (Intel Xeon).", "Together these used 6.9 vCPU-minutes."]}}